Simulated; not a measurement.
{"material": "amorphous SiO₂/largely crystalline HfO₂ with an oxide layer of Zr", "family": "dipole layers between amorphous silica and largely crystalline hafnia", "design": {"dopant": "Zr", "codopant": null, "share": 50}, "added_cations_1e14_per_cm2": {"Zr": 7.26}, "method": "Learned potentials made this structure. NEP89 quenched the two films, and PET-MAD relaxed them, and then, with every mass set to 25 u, melted the middle of the stack at 5000 K, held it at 3200 K for 4.5 ps, cooled it to 1400 K in 9 ps and then to 100 K, and relaxed it. r²SCAN at 500 eV (PAW, Γ point, dipole correction) then relaxed it for up to 12 steps, towards 0.12 eV/Å. Atoms tagged 0 stayed where the potentials put them, and those tagged 2 moved as one body. The undoped stacks' and crystalline oxides' values were calculated beforehand in the DFT code, with the same PAW files. A threshold shift is the vacuum step of a blank, which is the same stack with a layer of HfO₂, less this stack's.", "check_against_measurements": "This method missed its check: for six elements, differences between mean shifts were 0.32 V off, where 0.25 was allowed and predicting no change gives 0.44. That supports a large change's direction, and not its size. The other quantities are unchecked. No measured shift was compared for Zr.", "limits": "There is no silicon channel, gate metal or fixed charge, and the layer was put at the interface by hand. The potentials have no explicit long-range electrostatics. PET-MAD's energies favour large dipoles more than r²SCAN's do, so it probably exaggerates differences between layers. The slab's free faces can set its gap. The melt's height is fixed by an assumed volume for each oxide, which the added thickness mostly repeats.", "note": "This is one small glass. Its step scatters from glass to glass by 0.6 to 1.2 V, depending on the layer, so only the mean of many is a prediction. A state's shares are as the DFT code divides it among the atoms, and another division would give other shares.", "zero_of_the_shifts": "The blank only adds HfO₂ to HfO₂, which should shift nothing, yet its vacuum step lies 0.26 ± 0.05 V from that of the stack with no layer, for an unknown cause. So the zero of these shifts is unsure by about that much, and those from the blank were mostly more negative than the measured ones. This layer's mean shift is negative from the blank and positive from the stack with no layer, so the calculation doesn't show which way it moves a threshold.", "threshold_shift_of_all_cells_V": {"mean": -0.075, "standard_error": 0.065, "cells": 125, "mean_from_the_stack_with_no_layer": 0.199}, "r2SCAN": {"vacuum_step_hafnia_less_silica_eV": 0.41, "slab_gap_eV": 2.422, "highest_filled_state_shares": {"Si": 0.0, "O": 0.95, "Hf": 0.05, "Zr": 0.0}, "lowest_empty_state_shares": {"Si": 0.03, "O": 0.33, "Hf": 0.0, "Zr": 0.64}, "threshold_shift_V": -1.954, "largest_force_left_eV_per_angstrom": 0.071, "dopants": {"Zr": {"effective_coordination_number": 4.73, "oxygen_bond_angstrom": 2.048, "share_of_its_oxygens_on_Si": 0.47, "share_of_its_oxygens_on_Hf": 0.59}}, "Si_O_Si_bridges": 40, "oxygens_on_one_Si": 16, "O_O_bonds": 0}, "structure_from_the_learned_potentials": {"cell_angstrom": [10.5, 10.5, 29.0], "elements": "Si O Si Si Si O O O O Si O O Si O O O O O Si O O Si O O Si Si O Si O Si O O O O Si O O Si O Si O O O Si Si O Si Si Si O Si O O O Si O O O O O O O O Si O O O O O Si O O Hf O Hf O O O O O O Hf O O O Hf Hf O Hf O O Hf Hf Hf O O Hf O Hf O O Hf Hf Hf O Hf O O O Hf O O Hf Hf Hf O O O O O O Hf O O Hf O O O O O O O O O O Hf O O Hf Hf O O O O Zr Zr O Zr Zr Zr Zr O O O O O O O O O Zr O O O O Zr O O", "tags": "000010011100010000011100110110011101101110000110110000111001101111001000221212122212212122222111211121122122221122122121122111222221111112111111111111111111111111111111", "positions_angstrom": [[8.664, 9.329, 6.21], [10.185, 8.838, 6.149], [7.684, 6.596, 6.063], [7.259, 2.282, 8.489], [8.953, 7.41, 10.993], [2.057, 10.131, 6.131], [5.978, 1.662, 7.695], [7.9, 8.187, 10.055], [5.994, 7.07, 12.565], [2.858, 2.44, 9.056], [9.453, 3.037, 5.216], [3.985, 9.291, 7.606], [4.941, 5.082, 6.236], [10.077, 0.056, 9.083], [10.035, 4.465, 7.465], [1.264, 8.725, 8.195], [8.048, 9.364, 7.73], [1.68, 3.224, 8.262], [7.469, 8.053, 8.53], [4.623, 0.585, 14.364], [3.237, 7.47, 9.282], [4.223, 9.641, 14.974], [6.226, 5.941, 5.72], [8.746, 0.332, 5.6], [5.317, 4.524, 9.23], [5.006, 7.063, 11.295], [8.416, 2.32, 7.374], [9.355, 1.128, 10.117], [4.163, 3.369, 9.368], [5.539, 1.998, 6.15], [4.389, 0.881, 5.879], [3.47, 6.827, 11.889], [10.447, 7.906, 10.236], [7.789, 1.282, 9.678], [3.386, 0.126, 6.921], [2.412, 2.048, 10.56], [0.874, 5.136, 9.928], [2.026, 5.938, 6.084], [5.93, 2.92, 14.245], [4.522, 2.201, 14.284], [6.758, 3.717, 9.121], [6.88, 1.986, 5.227], [7.811, 8.13, 5.462], [4.512, 8.522, 8.908], [0.859, 4.606, 8.379], [9.92, 2.635, 10.106], [2.304, 2.327, 12.141], [1.22, 8.806, 6.573], [0.876, 4.777, 13.421], [5.325, 5.7, 10.37], [9.922, 4.499, 5.836], [8.8, 5.603, 5.441], [1.813, 5.718, 7.685], [5.887, 7.891, 8.389], [0.741, 10.358, 12.073], [1.237, 3.563, 12.36], [7.909, 7.811, 15.222], [4.932, 5.23, 7.84], [3.539, 5.602, 5.618], [1.518, 9.761, 10.699], [3.66, 2.626, 12.944], [0.9, 5.006, 5.32], [4.991, 8.556, 10.53], [0.522, 9.324, 9.483], [8.853, 5.837, 10.735], [9.778, 0.443, 11.556], [4.967, 3.49, 5.926], [1.839, 7.519, 5.831], [0.583, 9.19, 13.103], [8.409, 1.913, 5.803], [7.998, 6.759, 7.678], [3.024, 1.074, 8.164], [6.268, 5.293, 22.258], [7.38, 3.543, 21.967], [7.188, 0.211, 19.551], [10.101, 0.041, 21.77], [8.676, 5.548, 19.456], [7.71, 1.794, 23.781], [8.59, 2.199, 15.234], [4.902, 1.79, 23.733], [10.1, 3.536, 21.766], [3.604, 0.04, 23.356], [3.224, 8.824, 13.99], [2.132, 0.04, 21.964], [7.381, 0.045, 21.968], [10.108, 7.108, 19.596], [1.016, 1.79, 22.247], [0.978, 2.016, 16.432], [1.018, 8.79, 22.249], [2.46, 8.791, 23.779], [2.459, 1.793, 23.773], [8.856, 3.54, 23.354], [1.018, 5.289, 22.248], [8.815, 3.506, 19.892], [1.084, 7.16, 18.177], [3.924, 7.875, 18.848], [6.269, 8.794, 22.256], [1.115, 1.779, 20.158], [7.909, 5.397, 17.426], [3.424, 4.688, 19.872], [4.852, 0.043, 21.773], [1.765, 3.713, 19.43], [0.6, 5.904, 16.604], [8.855, 0.043, 23.356], [7.712, 5.292, 23.784], [2.52, 8.448, 17.725], [10.154, 1.791, 23.726], [4.902, 5.292, 23.732], [2.13, 7.04, 21.966], [6.266, 1.794, 22.257], [5.077, 4.59, 17.587], [9.593, 4.563, 16.396], [3.604, 7.04, 23.358], [3.602, 3.54, 23.357], [0.004, 0.122, 19.578], [10.099, 7.039, 21.766], [4.902, 8.79, 23.729], [3.401, 9.946, 16.368], [2.459, 5.29, 23.778], [5.424, 8.635, 15.281], [6.044, 1.833, 20.015], [8.858, 7.041, 23.357], [7.712, 8.797, 23.783], [1.68, 10.288, 18.208], [4.969, 3.631, 19.45], [0.785, 5.362, 20.166], [4.851, 7.041, 21.773], [10.154, 5.289, 23.723], [4.851, 3.541, 21.774], [2.131, 3.542, 21.961], [10.154, 8.786, 23.725], [9.633, 9.572, 15.825], [0.782, 8.783, 20.182], [8.946, 8.948, 19.183], [7.881, 3.386, 12.253], [7.781, 3.62, 14.261], [3.346, 2.436, 18.542], [7.38, 7.044, 21.973], [9.578, 2.375, 16.944], [3.644, 4.717, 16.292], [6.119, 5.218, 20.107], [8.714, 1.468, 20.136], [7.12, 5.239, 15.366], [9.456, 0.642, 17.909], [2.586, 1.281, 17.12], [2.621, 6.975, 14.116], [7.812, 3.423, 18.096], [1.892, 6.79, 10.557], [6.22, 6.957, 14.546], [8.304, 8.913, 17.149], [9.674, 8.362, 14.301], [6.757, 7.087, 17.818], [0.549, 7.08, 14.931], [4.339, 5.886, 14.677], [9.773, 4.598, 13.479], [9.356, 6.905, 17.392], [3.699, 2.706, 15.635], [6.359, 8.884, 20.158], [10.33, 3.352, 18.673], [1.767, 4.851, 14.755], [5.612, 7.151, 19.484], [1.238, 6.14, 12.547], [1.623, 1.012, 12.755], [8.824, 7.836, 12.495], [1.98, 4.59, 17.446], [9.424, 4.085, 11.41], [6.885, 10.2, 17.7], [2.706, 6.937, 16.247]]}, "structure_after_r2SCAN": {"cell_angstrom": [10.5, 10.5, 29.0], "elements": "Si O Si Si Si O O O O Si O O Si O O O O O Si O O Si O O Si Si O Si O Si O O O O Si O O Si O Si O O O Si Si O Si Si Si O Si O O O Si O O O O O O O O Si O O O O O Si O O Hf O Hf O O O O O O Hf O O O Hf Hf O Hf O O Hf Hf Hf O O Hf O Hf O O Hf Hf Hf O Hf O O O Hf O O Hf Hf Hf O O O O O O Hf O O Hf O O O O O O O O O O Hf O O Hf Hf O O O O Zr Zr O Zr Zr Zr Zr O O O O O O O O O Zr O O O O Zr O O", "tags": "000010011100010000011100110110011101101110000110110000111001101111001000221212122212212122222111211121122122221122122121122111222221111112111111111111111111111111111111", "positions_angstrom": [[8.664, 9.329, 6.21], [10.185, 8.838, 6.149], [7.684, 6.596, 6.063], [7.259, 2.282, 8.489], [8.958, 7.437, 10.973], [2.057, 10.131, 6.131], [5.978, 1.662, 7.695], [7.9, 8.22, 10.042], [6.042, 7.104, 12.485], [2.856, 2.443, 9.052], [9.453, 3.037, 5.216], [3.985, 9.291, 7.606], [4.941, 5.082, 6.236], [10.069, 0.078, 9.035], [10.035, 4.465, 7.465], [1.264, 8.725, 8.195], [8.048, 9.364, 7.73], [1.68, 3.224, 8.262], [7.469, 8.053, 8.53], [4.62, 0.722, 14.18], [3.252, 7.463, 9.24], [4.227, 9.78, 14.809], [6.226, 5.941, 5.72], [8.746, 0.332, 5.6], [5.319, 4.522, 9.229], [5.016, 7.089, 11.261], [8.416, 2.32, 7.374], [9.368, 1.16, 10.076], [4.166, 3.364, 9.357], [5.539, 1.998, 6.15], [4.389, 0.881, 5.879], [3.482, 6.862, 11.836], [10.449, 7.959, 10.228], [7.787, 1.285, 9.673], [3.386, 0.126, 6.921], [2.372, 2.079, 10.541], [0.862, 5.15, 9.912], [2.026, 5.938, 6.084], [5.948, 3.053, 14.053], [4.542, 2.341, 14.151], [6.76, 3.725, 9.094], [6.88, 1.986, 5.227], [7.811, 8.13, 5.462], [4.512, 8.522, 8.908], [0.859, 4.606, 8.379], [9.927, 2.664, 10.004], [2.268, 2.393, 12.115], [1.22, 8.806, 6.573], [0.858, 4.866, 13.368], [5.322, 5.709, 10.347], [9.922, 4.499, 5.836], [8.8, 5.603, 5.441], [1.813, 5.718, 7.685], [5.887, 7.891, 8.389], [0.782, 10.403, 12.024], [1.166, 3.602, 12.322], [7.921, 7.945, 15.152], [4.932, 5.23, 7.84], [3.539, 5.602, 5.618], [1.545, 9.837, 10.634], [3.635, 2.778, 12.842], [0.9, 5.006, 5.32], [4.978, 8.598, 10.511], [0.521, 9.362, 9.466], [8.865, 5.876, 10.67], [9.819, 0.5, 11.512], [4.967, 3.49, 5.926], [1.839, 7.519, 5.831], [0.623, 9.182, 12.986], [8.409, 1.913, 5.803], [7.998, 6.759, 7.678], [3.024, 1.074, 8.164], [6.333, 5.472, 22.085], [7.445, 3.722, 21.794], [7.239, 0.371, 19.416], [10.166, 0.22, 21.597], [8.728, 5.702, 19.328], [7.775, 1.973, 23.608], [8.59, 2.354, 15.13], [4.966, 1.97, 23.56], [10.165, 3.715, 21.592], [3.669, 0.22, 23.183], [3.236, 8.944, 13.828], [2.197, 0.219, 21.791], [7.446, 0.224, 21.795], [10.154, 7.273, 19.46], [1.081, 1.969, 22.074], [1.023, 2.201, 16.254], [1.083, 8.97, 22.076], [2.524, 8.971, 23.606], [2.524, 1.972, 23.599], [8.921, 3.72, 23.181], [1.083, 5.468, 22.074], [8.84, 3.656, 19.766], [1.122, 7.324, 18.036], [3.958, 8.071, 18.689], [6.334, 8.974, 22.083], [1.183, 1.944, 19.984], [7.933, 5.554, 17.333], [3.484, 4.862, 19.701], [4.917, 0.222, 21.6], [1.813, 3.882, 19.292], [0.622, 6.04, 16.516], [8.92, 0.222, 23.183], [7.777, 5.471, 23.61], [2.531, 8.625, 17.602], [10.218, 1.971, 23.553], [4.967, 5.471, 23.559], [2.195, 7.22, 21.792], [6.33, 1.973, 22.084], [5.145, 4.773, 17.433], [9.609, 4.726, 16.282], [3.669, 7.219, 23.184], [3.667, 3.72, 23.183], [0.054, 0.298, 19.419], [10.164, 7.219, 21.593], [4.967, 8.969, 23.556], [3.401, 10.089, 16.194], [2.524, 5.47, 23.605], [5.45, 8.802, 15.108], [6.138, 2.028, 19.866], [8.923, 7.22, 23.184], [7.777, 8.976, 23.61], [1.714, 10.471, 18.038], [5.023, 3.793, 19.3], [0.844, 5.547, 19.99], [4.916, 7.22, 21.6], [10.219, 5.468, 23.549], [4.916, 3.72, 21.601], [2.196, 3.722, 21.788], [10.219, 8.965, 23.552], [9.681, 9.694, 15.714], [0.846, 8.954, 19.998], [8.974, 9.146, 19.057], [7.954, 3.387, 12.14], [7.795, 3.75, 14.145], [3.407, 2.609, 18.366], [7.445, 7.223, 21.8], [9.636, 2.551, 16.818], [3.684, 4.859, 16.184], [6.179, 5.384, 19.928], [8.785, 1.62, 19.969], [7.149, 5.367, 15.25], [9.525, 0.813, 17.742], [2.62, 1.447, 16.961], [2.63, 7.1, 14.031], [7.842, 3.583, 17.973], [1.892, 6.815, 10.524], [6.24, 7.076, 14.477], [8.318, 9.06, 17.045], [9.687, 8.452, 14.239], [6.788, 7.257, 17.685], [0.573, 7.165, 14.819], [4.358, 6.02, 14.576], [9.752, 4.728, 13.403], [9.388, 7.064, 17.286], [3.76, 2.852, 15.508], [6.391, 9.047, 19.987], [10.37, 3.528, 18.537], [1.787, 4.948, 14.664], [5.622, 7.317, 19.356], [1.236, 6.189, 12.45], [1.636, 1.058, 12.745], [8.804, 7.868, 12.464], [2.025, 4.759, 17.328], [9.478, 4.126, 11.337], [6.93, 10.38, 17.558], [2.735, 7.098, 16.119]]}, "run_times": ["melt and quench of 2 cells with the learned potential PET-MAD, 64 runs (168 atoms): 2,068 to 5,684 s each on 4 vCPUs (AMD EPYC, Intel Xeon).", "r²SCAN relaxation, 127 runs (168 atoms): 86 to 1,013 s each on 16 vCPUs (AMD EPYC, Intel Xeon).", "HSE06 single point, 4 runs (168 atoms): 453 to 601 s each on 16 vCPUs (AMD EPYC)."]}